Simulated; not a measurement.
{"material": "amorphous Sr₀.₆La₀.₄O₁.₂ on InGaAs₂", "family": "amorphous insulators on silicon, germanium and other cubic channels", "design": {"channel": "InGaAs2", "host": "Sr", "guest": "La", "share": 0.4, "nitrogen": 0}, "what": "one periodic stack of amorphous Sr₀.₆La₀.₄O₁.₂ and InGaAs₂(001), with two interfaces", "formula": "Ga24In24La24Sr36As40O84", "method": "A stack is periodic, with two abrupt interfaces on InGaAs₂(001), and has no native oxide, interlayer, hydrogen or fixed charge. Both of the channel's faces end in Ga and In. The insulator has just enough extra anions to take the electrons of the faces' cut bonds. The channel is an unstrained, ordered cell of eight atoms, and not a random alloy. The insulator was melted and quenched between the faces by the learned potential PET-MAD, with every mass set to 25 u, under restraints that keep the channel whole, its back bonds free of anions, the anions apart and the film unpolarised. Then r²SCAN relaxed it for up to about eight steps at one k-point, with the channel's inner planes held, and lined up the two sides by the potentials at their atoms. The insulator's edges are medians over 6 cells of the glass alone, which PET-MAD quenched and r²SCAN relaxed. They are from PBE0 with 1/ε∞ of exact exchange, in one snapshot of PET-MAD's zero-point and 300 K vibrations. The channel's edges are HSE06's at r²SCAN's lattice, with the valence edge raised as spin–orbit coupling raises r²SCAN's. The code is our DFT code, but for the channel's lattice and spin–orbit shift and the glass's ε∞, which are VASP's.", "check_against_measurements": {"summary": "This method failed its check, against internal photoemission from one group on 12 channels and photoemission from seven groups on silicon. Between channels, a change in the insulator's conduction edge over the channel's valence edge was 0.68 eV off (root mean square), where 0.5 was allowed and predicting no change gives 0.70. A change of insulator was 0.69 eV off for electrons, against 0.64, and 0.87 for holes, against 0.92. Without silica, both were about twice as far off as predicting no change. Against internal photoemission, the conduction edges of insulators other than silica lay 0.5 eV too low on silicon, on average, and 0.5 eV too high on germanium. Barriers for holes were 0.7 eV too high on average, and Al₂O₃'s and HfO₂'s on silicon 0.9 to 2.3 eV too high. Nine of the alloy channels weren't compared, SiGe among them. The channel's gap, which the barrier for electrons subtracts, is unchecked, as are the density, the permittivity and the bonds.", "properties": {}}, "caveats": ["The potential feels no long-range field, and it sets where the ions near the interface end up, and so the interface's dipole. Melting eight pairs again in r²SCAN moved their mean barriers by up to 0.7 eV, and the standard errors leave that out.", "A stack has a gap if r²SCAN gives it over 0.3 eV at its one k-point. The others are averaged in, and the mean is unsound if they are the majority.", "By our own rule, a cell is partly crystallised if its cations' strongest Bragg peak is over half a perfect crystal's. Glassy ones have 0.15 to 0.4 of it, and some lie between.", "The hybrid's gaps of these glasses can miss those of real films by about 2 eV either way. Silica's is 9.9 eV against a measured 8.9 (Afanas'ev and Stesmans, 2000)."], "this_stack": {"electron_barrier_ev": 2.441, "hole_barrier_ev": 1.489, "r2scan_gap_at_one_k_point_ev": 1.507}, "mean_of_all_stacks": {"electron_barrier_ev": 2.131, "hole_barrier_ev": 1.8, "percent_with_a_gap": 100.0}, "partly_crystallised": false, "strongest_bragg_peak_of_the_cations": 0.181, "mean_atom_of_the_channel_faces": {"bonds_to_insulator_anions": 2.062, "bonds_to_insulator_cations": 0.062, "bonds_along_the_face": 0.0, "share_with_under_four_bonds": 0.062}, "largest_force_left_ev_angstrom": 0.514, "quench_ps": 13.8, "structure_from_learned_potential": {"lattice_angstrom": [[11.782, 0.0, 0.0], [0.0, 11.782, 0.0], [0.0, 0.0, 37.825]], "sites_fractional": [["Ga", 0.0566, 0.023, 0.3913], ["In", 0.2695, 0.2729, 0.4022], ["Ga", 0.9887, 0.4658, 0.3948], ["In", 0.2847, 0.7817, 0.3945], ["Ga", 0.5104, 0.9916, 0.3924], ["In", 0.7751, 0.2789, 0.3759], ["Ga", 0.4918, 0.4985, 0.3872], ["In", 0.6988, 0.6993, 0.3854], ["As", 0.1243, 0.3704, 0.3551], ["As", 0.3946, 0.1354, 0.3576], ["As", 0.1271, 0.8726, 0.353], ["As", 0.3831, 0.6336, 0.3513], ["As", 0.6075, 0.3782, 0.3472], ["As", 0.8986, 0.118, 0.3514], ["As", 0.6146, 0.8695, 0.349], ["As", 0.8878, 0.6202, 0.3552], ["Ga", 0.0075, 0.2535, 0.3118], ["In", 0.2588, 0.0093, 0.3146], ["Ga", 0.9997, 0.7494, 0.3135], ["In", 0.2478, 0.5018, 0.313], ["Ga", 0.4966, 0.2448, 0.3116], ["In", 0.7529, 0.0006, 0.3108], ["Ga", 0.4967, 0.7487, 0.3097], ["In", 0.7556, 0.506, 0.3112], ["As", 0.1151, 0.125, 0.2725], ["As", 0.385, 0.375, 0.2725], ["As", 0.1151, 0.625, 0.2725], ["As", 0.385, 0.875, 0.2725], ["As", 0.6151, 0.125, 0.2725], ["As", 0.885, 0.375, 0.2725], ["As", 0.6151, 0.625, 0.2725], ["As", 0.885, 0.875, 0.2725], ["Ga", 0.0, 0.0, 0.2336], ["In", 0.25, 0.25, 0.2336], ["Ga", 0.0, 0.5, 0.2336], ["In", 0.25, 0.75, 0.2336], ["Ga", 0.5, 0.0, 0.2336], ["In", 0.75, 0.25, 0.2336], ["Ga", 0.5, 0.5, 0.2336], ["In", 0.75, 0.75, 0.2336], ["As", 0.1151, 0.375, 0.1947], ["As", 0.385, 0.125, 0.1947], ["As", 0.1151, 0.875, 0.1947], ["As", 0.385, 0.625, 0.1947], ["As", 0.6151, 0.375, 0.1947], ["As", 0.885, 0.125, 0.1947], ["As", 0.6151, 0.875, 0.1947], ["As", 0.885, 0.625, 0.1947], ["Ga", 0.0, 0.25, 0.1557], ["In", 0.25, 0.0, 0.1557], ["Ga", 0.0, 0.75, 0.1557], ["In", 0.25, 0.5, 0.1557], ["Ga", 0.5, 0.25, 0.1557], ["In", 0.75, 0.0, 0.1557], ["Ga", 0.5, 0.75, 0.1557], ["In", 0.75, 0.5, 0.1557], ["As", 0.1151, 0.125, 0.1168], ["As", 0.385, 0.375, 0.1168], ["As", 0.1151, 0.625, 0.1168], ["As", 0.385, 0.875, 0.1168], ["As", 0.6151, 0.125, 0.1168], ["As", 0.885, 0.375, 0.1168], ["As", 0.6151, 0.625, 0.1168], ["As", 0.885, 0.875, 0.1168], ["Ga", 0.9993, 0.9984, 0.0781], ["In", 0.2496, 0.2516, 0.0781], ["Ga", 0.0001, 0.4996, 0.0778], ["In", 0.2555, 0.7449, 0.0761], ["Ga", 0.5035, 0.9935, 0.0796], ["In", 0.7463, 0.2558, 0.0775], ["Ga", 0.5001, 0.4989, 0.077], ["In", 0.7552, 0.7486, 0.0769], ["As", 0.1184, 0.3802, 0.0374], ["As", 0.3951, 0.1246, 0.0429], ["As", 0.1204, 0.8768, 0.0379], ["As", 0.3912, 0.6182, 0.033], ["As", 0.6124, 0.3794, 0.0356], ["As", 0.8792, 0.1243, 0.0392], ["As", 0.6143, 0.8707, 0.0385], ["As", 0.8879, 0.6194, 0.0354], ["Ga", 0.01, 0.2395, 0.0031], ["In", 0.2467, 0.0301, 0.0041], ["Ga", 0.0307, 0.7278, 0.0005], ["In", 0.2541, 0.4934, 0.9928], ["Ga", 0.5034, 0.2379, 1.0], ["In", 0.7132, 0.0301, 0.0025], ["Ga", 0.5195, 0.7383, 0.9951], ["In", 0.7237, 0.5255, 0.996], ["Sr", 0.8372, 0.8725, 0.5769], ["O", 0.4044, 0.2653, 0.9647], ["O", 0.5974, 0.4485, 0.6775], ["O", 0.0091, 0.8835, 0.532], ["Sr", 0.4257, 0.9139, 0.5627], ["Sr", 0.951, 0.1844, 0.657], ["O", 0.4665, 0.8292, 0.96], ["O", 0.0563, 0.0923, 0.7953], ["La", 0.4582, 0.9248, 0.68], ["O", 0.5903, 0.8088, 0.814], ["La", 0.5914, 0.7592, 0.7506], ["O", 0.6096, 0.1179, 0.8066], ["La", 0.9968, 0.4836, 0.9537], ["O", 0.6263, 0.3374, 0.8975], ["O", 0.7381, 0.7641, 0.4358], ["O", 0.9441, 0.8917, 0.7042], ["Sr", 0.9658, 0.4074, 0.8556], ["O", 0.3546, 0.4384, 0.5024], ["O", 0.6223, 0.8139, 0.6867], ["O", 0.9608, 0.5678, 0.8173], ["La", 0.9274, 0.604, 0.6197], ["Sr", 0.1777, 0.2152, 0.929], ["La", 0.2601, 0.2203, 0.7206], ["Sr", 0.2228, 0.5542, 0.887], ["Sr", 0.6574, 0.0878, 0.6096], ["O", 0.0182, 0.7745, 0.6081], ["Sr", 0.5236, 0.4068, 0.4722], ["O", 0.7863, 0.996, 0.9539], ["O", 0.468, 0.2048, 0.4922], ["O", 0.967, 0.2799, 0.9576], ["O", 0.251, 0.8665, 0.664], ["O", 0.291, 0.0646, 0.5579], ["O", 0.5717, 0.0262, 0.7189], ["O", 0.7823, 0.6978, 0.7635], ["O", 0.5294, 0.6157, 0.5045], ["Sr", 0.395, 0.4228, 0.6251], ["O", 0.2598, 0.9962, 0.9511], ["O", 0.5469, 0.9282, 0.8869], ["La", 0.6871, 0.2803, 0.8377], ["O", 0.6075, 0.0296, 0.4288], ["Sr", 0.9843, 0.4445, 0.5093], ["O", 0.3961, 0.6064, 0.6656], ["O", 0.2446, 0.4463, 0.7336], ["O", 0.4051, 0.492, 0.8665], ["O", 0.8279, 0.0127, 0.638], ["Sr", 0.9613, 0.912, 0.7766], ["La", 0.2167, 0.8397, 0.7243], ["O", 0.6282, 0.6517, 0.9705], ["O", 0.408, 0.8293, 0.7373], ["Sr", 0.1034, 0.4437, 0.6851], ["Sr", 0.0444, 0.9236, 0.6475], ["Sr", 0.4471, 0.0507, 0.9318], ["O", 0.8077, 0.6027, 0.6692], ["O", 0.3274, 0.2799, 0.6677], ["O", 0.1691, 0.0357, 0.4892], ["O", 0.9853, 0.7899, 0.9583], ["O", 0.212, 0.3085, 0.4534], ["Sr", 0.8003, 0.5542, 0.4466], ["O", 0.3985, 0.4198, 0.4172], ["Sr", 0.6146, 0.6409, 0.6441], ["Sr", 0.3554, 0.0303, 0.4636], ["O", 0.6103, 0.1485, 0.9761], ["La", 0.2998, 0.2595, 0.5197], ["O", 0.7769, 0.7225, 0.8899], ["O", 0.2975, 0.7393, 0.5752], ["O", 0.7063, 0.5152, 0.8399], ["Sr", 0.7853, 0.9463, 0.4136], ["O", 0.7798, 0.4678, 0.4997], ["Sr", 0.6819, 0.5656, 0.5469], ["La", 0.9843, 0.9879, 0.9591], ["La", 0.7976, 0.6972, 0.8283], ["O", 0.1541, 0.579, 0.5076], ["O", 0.2613, 0.7475, 0.8894], ["La", 0.7669, 0.9841, 0.6984], ["O", 0.4242, 0.2211, 0.7544], ["O", 0.9392, 0.3839, 0.6417], ["O", 0.8658, 0.8877, 0.8334], ["La", 0.9443, 0.1987, 0.759], ["Sr", 0.1015, 0.7102, 0.5527], ["O", 0.7805, 0.2145, 0.7], ["Sr", 0.0822, 0.8607, 0.471], ["Sr", 0.2651, 0.7944, 0.9495], ["O", 0.0175, 0.5502, 0.901], ["O", 0.0807, 0.2583, 0.5296], ["O", 0.0806, 0.6553, 0.6772], ["O", 0.6799, 0.0004, 0.557], ["Sr", 0.9619, 0.0923, 0.8546], ["O", 0.1646, 0.1176, 0.4083], ["O", 0.6356, 0.3626, 0.7808], ["O", 0.9363, 0.4845, 0.7296], ["Sr", 0.5316, 0.7676, 0.4616], ["La", 0.0981, 0.3584, 0.5911], ["La", 0.9214, 0.6929, 0.7133], ["O", 0.5088, 0.5901, 0.7559], ["O", 0.4084, 0.8936, 0.4148], ["Sr", 0.9823, 0.771, 0.8937], ["La", 0.4293, 0.485, 0.7126], ["La", 0.4333, 0.352, 0.9091], ["O", 0.5121, 0.5383, 0.5845], ["O", 0.9738, 0.9881, 0.4317], ["La", 0.6809, 0.9759, 0.8414], ["O", 0.1895, 0.4947, 0.6242], ["O", 0.3394, 0.9669, 0.8271], ["La", 0.223, 0.5251, 0.4568], ["La", 0.3824, 0.5851, 0.5425], ["O", 0.0187, 0.9773, 0.9046], ["O", 0.4755, 0.9179, 0.5], ["O", 0.2345, 0.7287, 0.4432], ["O", 0.1129, 0.1331, 0.9881], ["Sr", 0.7597, 0.2263, 0.9334], ["O", 0.6028, 0.574, 0.4137], ["Sr", 0.2419, 0.1473, 0.8371], ["O", 0.7685, 0.1376, 0.8719], ["O", 0.0943, 0.2504, 0.8707], ["Sr", 0.8051, 0.4798, 0.7791], ["O", 0.021, 0.5186, 0.4392], ["O", 0.8676, 0.299, 0.8098], ["O", 0.1385, 0.6301, 0.9809], ["O", 0.9969, 0.5108, 0.5685], ["O", 0.2246, 0.4353, 0.9416], ["O", 0.2707, 0.0238, 0.7276], ["O", 0.7986, 0.4618, 0.9505], ["Sr", 0.6841, 0.5416, 0.9038], ["La", 0.4107, 0.8262, 0.8544], ["O", 0.0781, 0.7454, 0.7564], ["Sr", 0.3012, 0.1376, 0.6187], ["O", 0.2919, 0.3153, 0.5793], ["La", 0.1039, 0.0533, 0.549], ["Sr", 0.101, 0.5528, 0.7707], ["La", 0.2392, 0.6853, 0.6365], ["Sr", 0.5166, 0.5008, 0.8121], ["Sr", 0.0609, 0.1763, 0.4606], ["Sr", 0.6118, 0.0626, 0.4994], ["Sr", 0.4268, 0.014, 0.7711], ["La", 0.7878, 0.4124, 0.6856], ["O", 0.0905, 0.1203, 0.6121], ["O", 0.8209, 0.0486, 0.7548], ["O", 0.353, 0.1922, 0.8907], ["O", 0.0598, 0.2344, 0.7094], ["O", 0.7685, 0.6831, 0.592], ["O", 0.4776, 0.0109, 0.6246], ["La", 0.6175, 0.2001, 0.7478], ["O", 0.86, 0.3834, 0.409], ["Sr", 0.6714, 0.8346, 0.9315]]}, "structure_after_r2scan": {"lattice_angstrom": [[11.782, 0.0, 0.0], [0.0, 11.782, 0.0], [0.0, 0.0, 37.825]], "sites_fractional": [["Ga", 0.0542, 0.0164, 0.391], ["In", 0.2543, 0.2714, 0.4004], ["Ga", 0.9741, 0.471, 0.3892], ["In", 0.29, 0.7819, 0.3923], ["Ga", 0.5115, 0.9956, 0.3902], ["In", 0.7676, 0.2693, 0.3778], ["Ga", 0.4833, 0.4906, 0.3847], ["In", 0.681, 0.6948, 0.3871], ["As", 0.1147, 0.3687, 0.3527], ["As", 0.3888, 0.1363, 0.3564], ["As", 0.1252, 0.8671, 0.3521], ["As", 0.382, 0.6317, 0.349], ["As", 0.6057, 0.371, 0.3465], ["As", 0.8986, 0.1169, 0.3513], ["As", 0.6127, 0.8675, 0.3481], ["As", 0.8747, 0.626, 0.3538], ["Ga", 0.0039, 0.2514, 0.3111], ["In", 0.2567, 0.0067, 0.3149], ["Ga", 0.9961, 0.7472, 0.3131], ["In", 0.2447, 0.4982, 0.3127], ["Ga", 0.4932, 0.2417, 0.311], ["In", 0.7526, 0.999, 0.3115], ["Ga", 0.4966, 0.748, 0.3091], ["In", 0.7514, 0.5022, 0.3113], ["As", 0.1151, 0.125, 0.2725], ["As", 0.385, 0.375, 0.2725], ["As", 0.1151, 0.625, 0.2725], ["As", 0.385, 0.875, 0.2725], ["As", 0.6151, 0.125, 0.2725], ["As", 0.885, 0.375, 0.2725], ["As", 0.6151, 0.625, 0.2725], ["As", 0.885, 0.875, 0.2725], ["Ga", 0.0, 0.0, 0.2336], ["In", 0.25, 0.25, 0.2336], ["Ga", 0.0, 0.5, 0.2336], ["In", 0.25, 0.75, 0.2336], ["Ga", 0.5, 0.0, 0.2336], ["In", 0.75, 0.25, 0.2336], ["Ga", 0.5, 0.5, 0.2336], ["In", 0.75, 0.75, 0.2336], ["As", 0.1151, 0.375, 0.1947], ["As", 0.385, 0.125, 0.1947], ["As", 0.1151, 0.875, 0.1947], ["As", 0.385, 0.625, 0.1947], ["As", 0.6151, 0.375, 0.1947], ["As", 0.885, 0.125, 0.1947], ["As", 0.6151, 0.875, 0.1947], ["As", 0.885, 0.625, 0.1947], ["Ga", 0.0, 0.25, 0.1557], ["In", 0.25, 0.0, 0.1557], ["Ga", 0.0, 0.75, 0.1557], ["In", 0.25, 0.5, 0.1557], ["Ga", 0.5, 0.25, 0.1557], ["In", 0.75, 0.0, 0.1557], ["Ga", 0.5, 0.75, 0.1557], ["In", 0.75, 0.5, 0.1557], ["As", 0.1151, 0.125, 0.1168], ["As", 0.385, 0.375, 0.1168], ["As", 0.1151, 0.625, 0.1168], ["As", 0.385, 0.875, 0.1168], ["As", 0.6151, 0.125, 0.1168], ["As", 0.885, 0.375, 0.1168], ["As", 0.6151, 0.625, 0.1168], ["As", 0.885, 0.875, 0.1168], ["Ga", 0.9992, 0.9972, 0.0776], ["In", 0.2492, 0.2503, 0.0779], ["Ga", 0.0029, 0.4978, 0.0767], ["In", 0.2577, 0.7413, 0.0757], ["Ga", 0.5029, 0.9936, 0.0792], ["In", 0.7509, 0.2522, 0.0783], ["Ga", 0.5007, 0.5008, 0.077], ["In", 0.7543, 0.7502, 0.0767], ["As", 0.1227, 0.377, 0.0363], ["As", 0.3931, 0.1237, 0.0425], ["As", 0.1192, 0.8714, 0.0388], ["As", 0.3895, 0.6118, 0.0328], ["As", 0.6224, 0.3826, 0.039], ["As", 0.8805, 0.1243, 0.0386], ["As", 0.6121, 0.8713, 0.0383], ["As", 0.8909, 0.6223, 0.037], ["Ga", 0.0176, 0.2349, 0.0014], ["In", 0.246, 0.0192, 0.0043], ["Ga", 0.0352, 0.7203, 0.9999], ["In", 0.2781, 0.4614, 0.9903], ["Ga", 0.5032, 0.2536, 0.0045], ["In", 0.7041, 0.0387, 0.0034], ["Ga", 0.5235, 0.7278, 0.9958], ["In", 0.7367, 0.521, 0.9972], ["Sr", 0.819, 0.8503, 0.5636], ["O", 0.3997, 0.3261, 0.9767], ["O", 0.5564, 0.4612, 0.6761], ["O", 0.9939, 0.8813, 0.5264], ["Sr", 0.4027, 0.9018, 0.5599], ["Sr", 0.9331, 0.1899, 0.6572], ["O", 0.4716, 0.8154, 0.9601], ["O", 0.0181, 0.0833, 0.7866], ["La", 0.4434, 0.8852, 0.6794], ["O", 0.5453, 0.851, 0.8125], ["La", 0.5852, 0.7783, 0.7552], ["O", 0.5954, 0.1328, 0.8175], ["La", 0.0145, 0.4767, 0.9512], ["O", 0.625, 0.3427, 0.9012], ["O", 0.7202, 0.7569, 0.4367], ["O", 0.9147, 0.9006, 0.7031], ["Sr", 0.983, 0.3959, 0.8513], ["O", 0.321, 0.4379, 0.4981], ["O", 0.6231, 0.8075, 0.6914], ["O", 0.9613, 0.5673, 0.8171], ["La", 0.9083, 0.5992, 0.6177], ["Sr", 0.1665, 0.1656, 0.9211], ["La", 0.2467, 0.2179, 0.7193], ["Sr", 0.2214, 0.5477, 0.8822], ["Sr", 0.6376, 0.0645, 0.6065], ["O", 0.9816, 0.776, 0.6002], ["Sr", 0.4941, 0.4037, 0.4689], ["O", 0.7756, 0.0009, 0.9551], ["O", 0.4492, 0.203, 0.4884], ["O", 0.9746, 0.2707, 0.9559], ["O", 0.2104, 0.8768, 0.6539], ["O", 0.275, 0.0649, 0.5613], ["O", 0.5358, 0.004, 0.7248], ["O", 0.772, 0.7181, 0.7682], ["O", 0.51, 0.5906, 0.5054], ["Sr", 0.3942, 0.4039, 0.6312], ["O", 0.2708, 0.9801, 0.9525], ["O", 0.5555, 0.93, 0.8899], ["La", 0.6916, 0.2874, 0.8411], ["O", 0.6104, 0.043, 0.4246], ["Sr", 0.9835, 0.4387, 0.5131], ["O", 0.3916, 0.6651, 0.6612], ["O", 0.2378, 0.4714, 0.7294], ["O", 0.382, 0.4432, 0.8606], ["O", 0.8048, 0.0245, 0.6397], ["Sr", 0.9252, 0.9078, 0.7733], ["La", 0.1723, 0.845, 0.7147], ["O", 0.6364, 0.6449, 0.9725], ["O", 0.3632, 0.7946, 0.7313], ["Sr", 0.0755, 0.4509, 0.6866], ["Sr", 0.9956, 0.9175, 0.6428], ["Sr", 0.4602, 0.036, 0.9364], ["O", 0.7804, 0.5983, 0.6655], ["O", 0.3141, 0.2444, 0.6638], ["O", 0.1642, 0.0316, 0.4892], ["O", 0.9885, 0.7888, 0.9586], ["O", 0.1875, 0.3095, 0.4496], ["Sr", 0.8007, 0.5529, 0.4476], ["O", 0.3823, 0.4129, 0.4123], ["Sr", 0.5975, 0.6414, 0.6381], ["Sr", 0.3406, 0.0314, 0.4589], ["O", 0.5969, 0.1587, 0.9776], ["La", 0.2835, 0.2544, 0.5186], ["O", 0.7876, 0.7203, 0.8925], ["O", 0.2808, 0.7227, 0.5719], ["O", 0.6963, 0.5231, 0.8405], ["Sr", 0.7803, 0.9363, 0.4162], ["O", 0.7887, 0.4673, 0.5009], ["Sr", 0.6655, 0.5446, 0.5452], ["La", 0.9738, 0.9845, 0.9616], ["La", 0.8132, 0.6909, 0.8309], ["O", 0.1039, 0.6044, 0.497], ["O", 0.2636, 0.7402, 0.8896], ["La", 0.7365, 0.9951, 0.6992], ["O", 0.3807, 0.1928, 0.7679], ["O", 0.9144, 0.3895, 0.6433], ["O", 0.8683, 0.8861, 0.8364], ["La", 0.9144, 0.2014, 0.7561], ["Sr", 0.0864, 0.7076, 0.5499], ["O", 0.7672, 0.2173, 0.7017], ["Sr", 0.0836, 0.8474, 0.4707], ["Sr", 0.2691, 0.7754, 0.9508], ["O", 0.0193, 0.5436, 0.8983], ["O", 0.0743, 0.2467, 0.5278], ["O", 0.0416, 0.6685, 0.6706], ["O", 0.6686, 0.9917, 0.5517], ["Sr", 0.9749, 0.0834, 0.85], ["O", 0.1663, 0.1065, 0.4081], ["O", 0.6246, 0.3531, 0.7824], ["O", 0.9055, 0.497, 0.7279], ["Sr", 0.4927, 0.7478, 0.4632], ["La", 0.1092, 0.3539, 0.596], ["La", 0.8829, 0.699, 0.71], ["O", 0.5193, 0.5991, 0.7596], ["O", 0.4092, 0.8979, 0.4115], ["Sr", 0.9915, 0.7765, 0.8942], ["La", 0.4097, 0.5496, 0.7125], ["La", 0.4291, 0.3479, 0.9114], ["O", 0.5071, 0.518, 0.587], ["O", 0.9724, 0.9783, 0.4307], ["La", 0.6807, 0.9815, 0.8432], ["O", 0.1955, 0.4834, 0.6334], ["O", 0.3085, 0.9829, 0.8303], ["La", 0.2023, 0.5279, 0.4538], ["La", 0.3666, 0.5509, 0.5478], ["O", 0.0278, 0.9926, 0.9081], ["O", 0.455, 0.9136, 0.497], ["O", 0.264, 0.7245, 0.4424], ["O", 0.1134, 0.1207, 0.9875], ["Sr", 0.7643, 0.228, 0.9338], ["O", 0.5884, 0.5657, 0.4131], ["Sr", 0.2898, 0.1837, 0.8343], ["O", 0.784, 0.1455, 0.8722], ["O", 0.1123, 0.2413, 0.8637], ["Sr", 0.7842, 0.4826, 0.7791], ["O", 0.0127, 0.5354, 0.4305], ["O", 0.8637, 0.3103, 0.8082], ["O", 0.1402, 0.6201, 0.982], ["O", 0.0179, 0.5072, 0.5711], ["O", 0.2328, 0.4419, 0.9376], ["O", 0.2476, 0.0216, 0.7199], ["O", 0.811, 0.4555, 0.9527], ["Sr", 0.698, 0.5395, 0.9062], ["La", 0.3989, 0.8537, 0.8573], ["O", 0.048, 0.7478, 0.7507], ["Sr", 0.2771, 0.0847, 0.6265], ["O", 0.2903, 0.3588, 0.5715], ["La", 0.0886, 0.0514, 0.549], ["Sr", 0.0832, 0.5635, 0.7671], ["La", 0.2194, 0.6872, 0.6324], ["Sr", 0.5079, 0.4922, 0.8119], ["Sr", 0.0506, 0.1663, 0.4606], ["Sr", 0.5932, 0.056, 0.4964], ["Sr", 0.3752, 0.9834, 0.7689], ["La", 0.7541, 0.414, 0.685], ["O", 0.0714, 0.1291, 0.6103], ["O", 0.7737, 0.0481, 0.7583], ["O", 0.3637, 0.1776, 0.8988], ["O", 0.0486, 0.2476, 0.7097], ["O", 0.7499, 0.67, 0.5866], ["O", 0.4661, 0.9712, 0.623], ["La", 0.5809, 0.1802, 0.758], ["O", 0.8533, 0.3837, 0.4071], ["Sr", 0.6776, 0.828, 0.9328]]}, "definitions": "The barrier for holes is the channel's valence edge less the insulator's, and that for electrons is the insulator's conduction edge less the channel's. By our own rule, the glass's valence edge passes over one filled level for every 20 anions, which in oxides usually puts it 0.2 to 0.7 eV under the highest, and with nitrogen can put it further. Its conduction edge passes over up to as many empty levels that are spread over fewer than ten atoms.", "run_times": ["r²SCAN and HSE06 on the channel's crystal in our DFT code (8 atoms): 279 s on 16 vCPUs (AMD EPYC).", "melt, quench and vibrations of the glass with PET-MAD, 6 runs (99 atoms): 1,492 to 2,119 s each on 4 vCPUs (AMD EPYC).", "r²SCAN relaxation of the glass in our DFT code, 6 runs (99 atoms): 334 to 785 s each on 16 vCPUs (AMD EPYC, Intel Xeon).", "levels of the glass in our DFT code, once with HSE06 and twice with dielectric-dependent PBE0, 6 runs (99 atoms): 349 to 978 s each on 16 vCPUs (AMD EPYC, Intel Xeon).", "melt and quench of the insulator on the channel with PET-MAD, 10 runs (232 atoms): 476 to 1,099 s each on 16 vCPUs (AMD EPYC, Intel Xeon).", "r²SCAN relaxation of the stack in our DFT code, 10 runs (232 atoms): 401 to 931 s each on 16 vCPUs (AMD EPYC, Intel Xeon)."]}